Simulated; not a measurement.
{"formula": "Ca11Al14O32", "space_group": "C2", "property": "point defect", "of": {"defect": "Li on Ca's site", "site": ["Ca", "2a", 0, 0, 0]}, "method": {"name": "r²SCAN supercell at one k-point, searched from several starting structures in PBEsol, corrected for its size, and set against HSE06's band edges", "program": "VASP 6.6.1, with our DFT code for the band edges and the permittivity, and pydefect 0.10.1 for the correction", "known_error": "Twenty-four acceptors' levels were 0.26 eV from measured ones on average, and mostly too deep; formation energies were 0.5 eV off for Schottky and Frenkel pairs, nearly all in halides, and a like calculation of neutral oxygen vacancies was 0.8 eV off."}, "notes": ["Each charge's spin was chosen in PBEsol, at a k-point that splits degenerate levels, so a higher one may be the true one. Only the nearest neighbours are listed, so longer bonds may be left out.", "The remaining notes are on the crystal's structure and ground state.", "The gap in r²SCAN is typically 20 to 30% too narrow, by our tests."], "caution": "Some of these results are doubtful; see the notes after them.", "values": {"stable_charges": null, "transition_levels": null, "formation_energy_with_fermi_level_at_valence_band_top_eV": null, "formation_energy_with_fermi_level_in_mid_gap_eV": null}, "structure": {"cell": {"a": 16.972, "b": 11.986, "c": 11.945, "beta": 134.74}, "sites": [["Ca", "2a", 0, 0, 0], ["Ca", "2a", 0, 0.4742, 0], ["Ca", "2b", 0, 0.7275, 0.5], ["Ca", "4c", 0.1124, 0.8637, 0.8609], ["Ca", "4c", 0.1338, 0.3558, 0.3882], ["Ca", "4c", 0.2477, 0.1111, 0.6321], ["Ca", "4c", 0.2499, 0.6098, 0.8871], ["Al", "2a", 0, 0.7359, 0], ["Al", "2b", 0, 0.9886, 0.5], ["Al", "4c", 0.017, 0.5936, 0.2498], ["Al", "4c", 0.0176, 0.1269, 0.2868], ["Al", "4c", 0.1255, 0.3592, 0.8735], ["Al", "4c", 0.2263, 0.8772, 0.2124], ["Al", "4c", 0.2325, 0.8434, 0.7496], ["Al", "4c", 0.2492, 0.6098, 0.6251], ["O", "4c", 0.0325, 0.2602, 0.7382], ["O", "4c", 0.0434, 0.4652, 0.8492], ["O", "4c", 0.0556, 0.6449, 0.1548], ["O", "4c", 0.0622, 0.0582, 0.4525], ["O", "4c", 0.0644, 0.6787, 0.748], ["O", "4c", 0.0683, 0.0458, 0.8844], ["O", "4c", 0.0948, 0.8274, 0.034], ["O", "4c", 0.1008, 0.8968, 0.6555], ["O", "4c", 0.1475, 0.5534, 0.436], ["O", "4c", 0.1497, 0.1633, 0.3613], ["O", "4c", 0.1805, 0.4235, 0.2456], ["O", "4c", 0.1918, 0.0145, 0.2232], ["O", "4c", 0.1926, 0.7106, 0.6571], ["O", "4c", 0.2148, 0.4128, 0.8607], ["O", "4c", 0.2174, 0.3052, 0.0659], ["O", "4c", 0.2189, 0.2957, 0.6302]], "relaxed_in": "r²SCAN", "starting_structure": "a calculated one from the Materials Project"}, "ground_state": {"method": "r²SCAN", "program": "our DFT code", "energy_above_hull_meV_per_atom": 14, "magnetic_order": "none"}, "notes_on_the_results": {"notes": ["Charges from +1 to −1 were calculated, in a supercell of 57 atoms whose images lie 10.4 Å apart. There, at one mean-value k-point, away from Γ, VASP relaxed nine defect structures with PBEsol, and then, with r²SCAN, the best at each charge that the defect held. A relaxation stops, often at its first step in the second functional, once it is predicted to gain under 4 meV more in the first or 8 meV in the second, and that gain is counted. One that runs out of steps may have up to 50 meV left. The size correction (after Kumagai and Oba) uses a static permittivity of 5.8 to 6.3 by axis. Of three sites it is on the one that is lowest at a charge of −1, by 0.17 and 0.23 eV in PBEsol. Its other charges were started only there, and on another site its levels may differ. Of the seven sites that Ca has, only three were calculated.", "The band edges are HSE06's, by our DFT code, 4.9 eV apart. Aligned by the mean electrostatic potential, HSE06's valence-band top lies 0.75 eV below r²SCAN's, and its conduction-band bottom 0.33 eV above r²SCAN's, whose gap is 3.82 eV with the supercell's settings. Unless it is said below, a deep level stays put while those edges move, so its depth changes by that edge's shift.", "The defect's levels aren't settled, since at a charge of 0 a run didn't finish or didn't settle.", "The study goes on without counting those runs of the defect, so none of the numbers below is settled. That leaves no calculated state at a charge of 0, though one there may be stable. It may lie far lower, so any formation energy below may be far too high, and any charge beyond those that were calculated is a guess. As the Fermi level rises through the gap, the defect's charge goes from +1 to −1. (+1/−1) isn't settled: at a charge of 0, a state that holds its hole may be missing. Whatever that state's energy, the charges +1 and −1 cross 0.81 eV above the valence-band top and 4.09 eV below the conduction-band bottom, so the acceptor level is at least that deep. The charge of +1 may not be stable at all, since the state at a charge of 0 may lie lower.", "At a charge of −1, it has 5 O at 2.19 to 2.56 Å, where Ca had 6 O at 2.35 to 2.47 Å (of which 1 O is now 2.85 Å away). At a charge of +1, with two unpaired electrons and 68% of the atoms' spin on two O, it has 4 O at 2.09 to 2.36 Å, where Ca had 6 O at 2.35 to 2.47 Å (of which 2 O are now 2.71 to 3.12 Å away), and lies 0.4 Å off the site.", "Formation energy, not settled: 1.23 eV with the Fermi level in mid-gap (2.07 eV at the valence-band top and −1.22 eV at the conduction-band bottom), under the conditions of growth that favour the defect most, with chemical potentials, counted from the elements at 0 K, of −2.92 eV for Li and −5.39 eV for Ca, in equilibrium with O₂ gas at 1000 K and 1 bar, solid CaAl₂O₄ from the Materials Project and solid LiAlO₂ from the Materials Project. Where the energy is below zero, the defect would form until it had moved the Fermi level. These energies put the crystal 14 meV per atom above its competing phases of other formulas, which is within the functional's error, so it is taken as level with them, which narrows the chemical potentials' range or fixes them.", "Not every starting structure settled in the search for a distortion that traps a hole at a charge of −1, so a lower state at a charge of 0 may have been missed.", "These further numbers aren't settled. At a charge of 0 the search for a trapped hole found one that is bound by 2.08 eV, but without the hole that structure relaxes in PBEsol to 0.14 eV below the counted one at −1. The distortion that traps the hole costs 1.15 eV, so that its light would peak at 1.66 eV. With a calculated band mass of 20 free-electron masses, a hydrogen-like model would bind the hole at a charge of 0 by roughly 7.3 eV, though it doesn't hold for so tight an orbit."]}, "run_times": {"this_property": ["Our DFT code, r²SCAN single point (57 atoms, 16 k-points): 16 s on 16 vCPUs (AMD EPYC).", "Our DFT code, HSE06 single point (57 atoms, 2×2×2 k-mesh): 3.5 min on 32 vCPUs (AMD EPYC).", "Our DFT code, r²SCAN single point with band energies (57 atoms, 3×3×3 k-mesh, bands at 4 k-points): 28 s on 16 vCPUs (AMD EPYC).", "Our DFT code, r²SCAN DFPT Γ-point phonons, permittivity and Born charges with their ground state (57 atoms, 16 k-points, further k-points of its own for the field's response): 6.4 min on 16 vCPUs (AMD EPYC).", "pydefect, finite-size charge corrections, 19 runs: 1 to 3 s each on 4 vCPUs, summing to 41 s.", "Its runs, timed or not, include those on the perfect crystal, and any on an element, but not those behind its hull of competing phases."]}}